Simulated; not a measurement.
{"formula": "ScNiRuGa", "space_group": "F-43m", "property": "optical response and colour of a metal", "method": {"name": "r²SCAN", "program": "dft", "known_error": "In our tests on 21 metals, its reflectance near 633 nm missed the measured one by 4 percentage points in the median, but by 19 to 28 in copper, TiN and AuAl₂, and in an earlier test by 38 in VN."}, "notes": ["The spectrum is that of independent particles, without local fields or spin–orbit coupling. The free electrons' damping isn't calculated, but taken as 0.1 eV. The transitions between bands are smeared by 0.1 eV, and their lifetimes, which would smooth peaks and dips, are left out.", "A reflectance is a flat surface's at normal incidence, and the colour is that of its mirror reflection in daylight. They and ε are means over polarisations. The film is free-standing and has that mean ε, and the sunlight is AM1.5G. The sphere is far smaller than the wavelength, and a value for a range is a mean over photon energy. The dip is the lowest clear local minimum from 390 to 750 nm, and its place is only rough.", "The lowest plasmon is taken as the first energy at which ε₁ rises through zero with an ε₂ under 2, or under 5 if that zero is sharp. The strongest peak of energy loss can lie far higher. Over 8 eV ε₁ often grazes zero, so the plasmon can be many eV wide, and another zero could have counted. Its energy hasn't been tested against measurement."], "values": {"unscreened_plasma_energy_of_free_electrons_eV": 2.86, "lowest_plasmon_eV": 15.38, "interband_onset_eV": null, "reflectance_percent": {"450 nm": 45, "550 nm": 42, "633 nm": 48, "650 nm": 51}, "permittivity_at_633_nm": {"ε1": 0.41, "ε2": 15}, "dip_in_reflectance": {"wavelength_nm": 540, "reflectance_percent": 42}, "interband_ε2": {"0.5 eV": 73, "0.75 eV": 65, "1 eV": 45, "1.25 eV": 30, "1.5 eV": 19, "2 eV": 14, "3 eV": 17, "5 eV": 15}, "colour_CIELAB": {"L*": 72, "a*": 4, "b*": -2, "C*": 4}, "sunlight_absorbed_by_an_opaque_piece_percent": 45, "daylight_through_a_10_nm_film_percent": 31, "absorption_of_a_small_sphere_in_water_um2_per_um3": {"400 to 700 nm": 13, "700 to 1350 nm": 5.9}, "mean_interband_ε2_from_800_to_2500_nm": 46}, "structure": {"cell": {"a": 6.087}, "sites": [["Sc", "4a", 0, 0, 0], ["Ni", "4c", 0.25, 0.25, 0.25], ["Ru", "4d", 0.75, 0.75, 0.75], ["Ga", "4b", 0.5, 0.5, 0.5]], "relaxed_in": "r²SCAN", "starting_structure": "a calculated one from the Open Quantum Materials Database"}, "ground_state": {"method": "r²SCAN", "program": "dft", "energy_above_hull_meV_per_atom": 0, "magnetic_order": "none"}, "notes_on_the_results": {"notes": ["The mean ε₁ first rises through zero at 0.29 eV, but with an ε₂ of 92 that is too damped to count as a plasmon. The lowest zero that is sharp, or has little loss, is the plasmon at 15.38 eV.", "Up to 8 eV, the mean ε₂ of the transitions between bands has local peaks of 74 at 0.6 eV, 18 at 3.1 eV, 17 at 4.7 eV and 6.6 at 6.9 eV. It is already over 1 at 0.3 eV, the lowest energy that is looked at, so no onset is given. A clear window, in which it stays under 1 just above the plasmon, is looked for only where the plasmon lies under 5 eV.", "Between 0.5 and 5 eV, a small sphere of it in water absorbs with its most prominent peak at 3.47 eV, where its cross-section for each volume is 33 μm² per μm³ and ε is −0.22 + 10i. The sphere's plasmon needs ε₁ near −3.5 and a small ε₂."]}, "run_times": {"this_property": ["r²SCAN single point with independent-particle optics (4 atoms, 1,024 k-points, 34 empty bands): 2.5 min on 4 vCPUs (AMD EPYC)."]}}